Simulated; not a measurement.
{"film": "amorphous InGaZnO₄ (cooled at 270 K/ps)", "defect": "one H in an oxygen vacancy", "method": "Plane-wave PAW DFT in VASP 6.6.1, with the potentials In_d, Ga_d_GW, Zn, O and H, at 450 eV, in a periodic amorphous cell of about 72 metal atoms, made self-consistent at the one k-point (¼, ¼, ¼). Each run begins with a rough one in PBEsol, which in a charged cell gives a BRMIX warning, as it starts from neutral atoms. Every run is a single point at a structure that r²SCAN relaxed in our DFT code, in a cell that a learned potential had quenched. A defect's structure is a minimum from a search about one site. It needn't be the lowest there, nor its charge the stable one. The cell has one defect for about 100 O, and a uniform background cancels any charge. Its O are matched to the perfect film's by the least movement, which also names any vacant site, and a distance from the defect is from the nearest of that site and its H. r²SCAN and LAK are meta-GGAs, and HSE06 is a screened hybrid. A shift is a core electron's binding energy, as XPS sees it, less its element's mean in the perfect cell. An initial-state shift has no hole, and is that of the depth of r²SCAN's 1s level, for the metals too. A shift with the hole comes from the cost in total energy of taking an electron from one atom's O 1s, In 3d, Ga 2p or Zn 2p shell and out of the cell, while the valence electrons relax, without spin, and the atoms and the other core electrons are held. That cost less the 1s level's depth is set against its mean over eight O, or two atoms of that metal, drawn at random from the perfect cell, and the difference is added to the initial-state shift. A defect's cell is aligned with the perfect one on the levels of the half of the atoms that lie furthest from the defect. The atoms described are any hydroxyl's O, the nearest metal to any H on metal and, where electrons are trapped, the nearby metal or pair of metals whose spheres gain most s electrons in r²SCAN. Beside an H, those must also match the metals that hold the electrons in our DFT code. If that leaves no O or no metal, the most changed one is added, which is that within 4 Å whose 1s level the defect moves most, up or down. In, Ga and Zn count as bonded to O within 2.65, 2.35 and 2.5 Å, and to H within 2.45, 2.2 and 2.25, and H to O within 1.3.", "film's_making": "The film is modelled by 8 cubic, periodic and stoichiometric cells of 168 atoms, with no surface and no hydrogen of their own. A learned potential cooled each from a melt, at 270 K/ps from 1,900 to 700 K, at no pressure. r²SCAN relaxed the cells to zero pressure, though a cube keeps a shear stress of about 1 GPa, and aged them: it put a vacancy (neutral, and +2) or a proton at each O, or a hydride beside each metal atom, relaxed, undid that and relaxed again, and kept any form that was over 0.04 eV lower with no O–O or metal–metal bond. A wider search can still find lower ones. A sputtered or ALD film isn't made so, and its structure may differ.", "known_errors": "An initial-state shift can have the wrong sign beside a defect: in our first 450 or so defects, r²SCAN's hole added 0.4 to 1.0 eV at a hydroxyl, and took 0.3 to 1.0 eV from a metal with trapped electrons, 0.2 ± 0.1 from a hydride's metal and 0.1 ± 0.2 from an O beside a vacancy. Beside a charged defect that was alone, with no free carriers, the shifts would be roughly 0.2 eV higher for each positive charge and lower for each negative one, which can be 100% of them, and that isn't added. The few drawn atoms leave the zero of the shifts with a hole unsure by about 0.04 eV, or 8% of a shift of 0.5 eV. In five defects' cells, a cutoff of 600 eV or four k-points moved r²SCAN's shifts by at most 0.01 eV, or 2% of their mean size. Between gases, such shifts were within about 5% of those of PySCF with all electrons, though each metal had only two or three gases. No larger cell was tried, and no second code has repeated a film.", "lab_check": "Against hydroxyls' measured O 1s shifts in eight crystalline hydroxides and oxyhydroxides, r²SCAN's were 14% (0.16 eV) off on average, mostly too small, which passes our bar of 25%. LAK's and HSE06's were 12% off. In amorphous InGaZnO₄, ZnGa₂O₄ and ZnAl₂O₄, seven separations of O 1s from a metal's line, less the same in that metal's own oxide, were 92% (0.23 eV) off in r²SCAN, which misses that bar, though the sources themselves scatter by 0.1 to 0.3 eV. The shifts of metal–metal bonds in GaSe and InSe had the right sign and were 33% too small, but are too few for a test. No shift at a vacancy or a hydride was checked.", "series": "XPS shifts: single H atoms in oxygen vacancies in amorphous InGaZnO₄ (cooled at 270 K/ps)", "cell": {"name": "cell 7, site 145", "atoms_with_no_defect": "In24 Ga24 Zn24 O96", "side_Å": 12.9, "film's_density_g/cm³": 5.75}, "charge": "+1", "hydrogen_is": "H on metal", "metals_about_the_vacant_site_in_the_perfect_film": "In2GaZn", "atoms_within_4_Å_of_the_defect_or_described_below,_by_their_numbers_in_this_cell,_xyz_in_Å": "the vacant site: -0.98 -0.13 0.13; H 167: 0.00 0.00 0.00; In 6: 0.09 0.26 1.76; Zn 63: 0.08 0.74 -1.64; O 98: -1.12 2.02 1.44; O 157: -0.58 -1.01 -2.27; O 74: 2.36 -0.87 -0.97; O 165: -1.29 2.24 -1.15; In 9: -3.00 1.80 0.12; Ga 31: 2.00 -2.04 0.39; O 138: 1.67 -1.21 2.02; O 120: 0.44 -2.91 0.02; O 103: 1.96 1.78 -1.60; O 89: -2.36 -2.64 -1.12; O 109: -4.05 0.08 -0.43; O 124: -1.26 0.11 3.32; Ga 26: -0.43 -2.83 -1.60; Ga 35: -0.58 3.31 0.29; O 150: 1.47 1.45 2.81; In 10: -3.54 -1.20 -2.02; Ga 44: 3.37 0.69 -0.83; Zn 59: 2.20 2.56 1.43; O 95: -2.01 -2.67 2.77; O 115: 1.18 3.65 0.22; O 72: 3.60 1.25 0.90; O 110: -0.24 1.74 -3.50; O 113: -3.61 1.89 2.22", "about_this_form": ["The film doesn't go back once this defect is undone, so its changes include a lasting rearrangement."], "atoms": [{"line": "O 1s of atom 89", "is": "the most changed O within 4 Å", "neighbours_(and_how_many_O_each_metal_has)": "Ga at 1.99 Å (5 O), In at 2.07 Å (5 O), In at 2.07 Å (4 O)", "from_the_defect_Å": 3.12, "in_the_perfect_film": "Ga at 1.84 Å (4 O), In at 2.12 Å (4 O), In at 2.16 Å (5 O)", "moved_from_there_Å": 0.21, "initial-state_shift_in_r²SCAN_eV": 0.01, "of_which_the_change_from_the_perfect_film_eV": -0.46, "shift_with_the_hole_eV": {"r²SCAN": -0.11, "LAK": -0.08, "HSE06": -0.07}}, {"line": "In 3d of atom 6", "is": "the nearest metal to an H on metal", "neighbours": "O at 2.07, 2.10, 2.16 and 2.17 Å; H at 1.78 Å; nearest metal Zn at 3.14 Å", "from_the_defect_Å": 1.78, "in_the_perfect_film": "O at 2.05, 2.08, 2.09, 2.15 and 2.20 Å; nearest metal Zn at 3.18 Å", "moved_from_there_Å": 0.12, "initial-state_shift_in_r²SCAN_eV": 0.12, "of_which_the_change_from_the_perfect_film_eV": 0.08, "shift_with_the_hole_eV": {"r²SCAN": 0.03, "LAK": -0.01, "HSE06": 0.01}}], "other_atoms_within_4_Å": {"columns": "the atom (and its neighbours), its distance from the defect in Å, its initial-state shift in r²SCAN, and the change in that from the perfect film, in eV", "rows": ["Zn 63 (4 O and 1 H, was 5 O) 1.80 0.74 0.33", "O 98 (In3Ga) 2.52 0.03 -0.05", "O 157 (Ga2Zn) 2.55 0.04 -0.03", "O 74 (Ga2Zn) 2.70 0.10 -0.16", "O 165 (InGa2Zn) 2.71 0.77 0.17", "In 9 (5 O, was 6 O) 2.79 0.42 0.07", "Ga 31 (4 O) 2.89 -0.12 -0.22", "O 138 (In2GaZn) 2.89 0.50 -0.14", "O 120 (Ga2Zn) 2.95 -0.02 -0.28", "O 103 (Ga2Zn2) 3.09 0.48 -0.03", "O 109 (In2Ga) 3.13 0.48 0.02", "O 124 (In2Ga) 3.20 0.07 0.25", "Ga 26 (5 O, was 4 O) 3.26 0.16 -0.07", "Ga 35 (4 O) 3.38 0.04 -0.06", "O 150 (InZn3) 3.49 -0.15 -0.10", "In 10 (4 O) 3.51 -0.09 -0.15", "Ga 44 (4 O) 3.54 -0.03 -0.05", "Zn 59 (4 O) 3.67 -0.04 0.03", "O 95 (InGaZn) 3.80 -0.10 -0.07", "O 115 (InGa2Zn) 3.85 0.47 0.18", "O 72 (GaZn3) 3.91 -0.06 -0.01", "O 110 (InGaZn2) 3.92 -0.26 0.01", "O 113 (In2Ga) 3.92 -0.43 -0.06"]}, "initial-state_shifts_in_r²SCAN_of_the_cell's_95_O": {"mean_change_from_the_perfect_film_of_the_16_within_4_Å_eV": -0.05, "greatest_eV": {"here": 0.78, "at_the_same_sites_in_the_perfect_film": 0.7}, "number_over_+0.8_eV": {"here": 0, "at_the_same_sites_in_the_perfect_film": 0}}, "rough_addition_to_the_shifts_beside_the_defect_if_it_were_alone,_with_no_background_or_free_carriers,_as_a_point_charge_in_the_film's_calculated_static_permittivity_eV": 0.21, "mean_seconds_for_one_hole_on_16_vCPUs,_with_the_last_two_starting_from_r²SCAN's_orbitals": {"the start in PBEsol": 208, "r²SCAN": 354, "LAK": 392, "HSE06": 2470}, "run_times": ["r²SCAN ground state, with core levels and field gradients, in VASP, 2 runs (168 atoms): 680 to 794 s each on 16 vCPUs (AMD EPYC, Intel Xeon).", "single points with a core hole in r²SCAN, then LAK, then HSE06, in VASP, 2 runs (168 atoms): 3,296 to 3,553 s each on 16 vCPUs (AMD EPYC, Intel Xeon).", "LAK ground state, with core levels and field gradients, in VASP (168 atoms): 885 s on 16 vCPUs (AMD EPYC).", "HSE06 ground state, with core levels and field gradients, in VASP (168 atoms): 2,734 s on 16 vCPUs (Intel Xeon)."]}